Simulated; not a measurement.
{"formula": "Hf2SeS2", "space_group": "Immm", "property": "relaxed structure and formation energy", "method": {"name": "r²SCAN", "program": "dft", "known_error": "On compounds other than oxides and halides in our tests, it missed measured formation enthalpies by 0.06 eV per atom and volumes by 1.6% on average. Its competing phases and elements may have used any of our builds. Put on one zero, their energies agreed within 0.13 meV per atom in nine of ten, but about one magnetic run in fifty ended in another state."}, "notes": ["A learned potential took the relaxation's first steps, and DFT finished it. No distortion of lower symmetry was looked for, except any that an order of spins or orbitals brings, so the crystal may be unstable against one.", "The values with spin–orbit coupling rest on a further run, with no atom moved. All the others leave it out.", "The hull is built from a list of measured and predicted phases of these elements, in the same method. Most of those were relaxed by a learned potential and then loosely by DFT, which in a few left the potential's cell as it was.", "In our tests the cohesive energies of 22 transition metals missed by 0.4 eV per atom on average, and a compound carries its elements' errors in proportion.", "The states at the Fermi level are averaged over about 0.1 eV.", "The formation energy is relative to hcp Hf, trigonal Se and orthorhombic S₈.", "Our list of phases has no other structure of this formula, so none was compared."], "structure": {"cell": {"a": 3.679, "b": 5.043, "c": 11.198}, "sites": [["Hf", "4i", 0, 0, 0.1734], ["Se", "2b", 0, 0.5, 0.5], ["S", "4j", 0.5, 0, 0.3352]], "relaxed_in": "r²SCAN", "before_relaxation": {"source": "a calculated one from the Alexandria database", "space_group": "Immm", "cell": {"a": 3.664, "b": 5.043, "c": 11.303}, "sites": [["Hf", "4i", 0, 0, 0.1743], ["Se", "2b", 0, 0.5, 0.5], ["S", "4j", 0.5, 0, 0.3367]]}}, "values": {"formation_energy_eV_per_atom": -1.589, "energy_above_hull_meV_per_atom": 97, "cohesive_energy_eV_per_atom": 5.82, "band_gap_eV": 0.0, "states_at_fermi_level_per_eV_per_atom": 0.4, "unenhanced_sommerfeld_coefficient_mJ_per_K2_per_mol_of_atoms": 0.93, "density_g_per_cm3": 7.99, "volume_Å3_per_atom": 20.78, "magnetic_order": "none", "formation_energy_with_spin_orbit_eV_per_atom": -1.585, "band_gap_with_spin_orbit_eV": 0.0, "states_at_fermi_level_with_spin_orbit_per_eV_per_atom": 0.39, "dimensions_of_bonding": 3, "is_polar": false, "nearest_neighbours_Å": {"Hf–S": 2.52, "Hf–Se": 2.67}, "neighbours": {"Hf": "4 S (2 at 2.52 and 2 at 2.58 Å) and 2 Se at 2.67 Å [HfS₄Se₂ octahedron]", "Se": "4 Hf at 2.67 Å", "S": "4 Hf (2 at 2.52 and 2 at 2.58 Å)"}, "shortest_distances_of_other_pairs_Å": {"Hf–Hf": 3.56}, "lowest_mixture_of_other_formulas": [{"formula": "Hf5S8", "space_group": "R-3m", "share_of_atoms": 0.433, "formation_energy_eV_per_atom": -1.776, "structure_is_by_analogy": true}, {"formula": "HfSe2", "space_group": "P-3m1", "share_of_atoms": 0.3, "formation_energy_eV_per_atom": -1.554, "structure_is_from": "the Materials Project"}, {"formula": "HfS", "space_group": "P-6m2", "share_of_atoms": 0.267, "formation_energy_eV_per_atom": -1.689, "structure_is_from": "the Materials Project"}], "energy_above_that_mixture_meV_per_atom": 97}, "notes_on_the_results": {"notes": ["Through its 2 Se and 4 S, Hf shares edges with 7 Hf, and corners with 4 Hf (Hf–S/Se–Hf 176 to 180°).", "No lower state came from starting with parallel or opposed spins."]}, "run_times": {"relaxation_and_ground_state": ["The learned potential PET-MAD, first guess at the structure, which DFT may not use (5 atoms): 9 s on 4 vCPUs (AMD EPYC).", "r²SCAN single point, 11 runs: from 5 s (5 atoms, 480 k-points, light settings) to 20 s (10 atoms, 160 k-points, spin-polarised, light settings) on 4 vCPUs, summing to 2.0 min.", "r²SCAN single point, 2 runs (10 atoms, spin-polarised, light settings): 10 s (240 k-points) and 11 s (216 k-points) on 16 vCPUs (AMD EPYC).", "r²SCAN relaxation (5 atoms, 432 k-points, 6 steps): 15 s on 4 vCPUs (Intel Xeon).", "r²SCAN relaxation (5 atoms, 1,024 k-points, 4 steps): 11 s on 16 vCPUs (AMD EPYC).", "r²SCAN single point with band energies (5 atoms, 480 k-points, bands at 327 k-points): 17 s on 4 vCPUs (Intel Xeon).", "r²SCAN single point with density of states (5 atoms, 243 k-points, 1,944-point k-mesh for the density of states): 11 s on 4 vCPUs (AMD EPYC).", "r²SCAN+SOC single point with density of states (5 atoms, 243 k-points, 1,944-point k-mesh for the density of states): 22 s on 16 vCPUs (AMD EPYC).", "Together these used 26 vCPU-minutes."]}}